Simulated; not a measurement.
{"formula": "Y2WO6", "space_group": "P2/c", "property": "core-level binding energy in X-ray photoemission", "of": {"line": "O 1s"}, "method": {"name": "HSE06 without the valence electrons' spin–orbit coupling, with a core electron taken out of one atom in a supercell of 72 atoms, and the valence electrons relaxed (ΔSCF)", "program": "dft", "known_error": "In our tests without moments, this calculation in HSE06 missed 25 measured lines of B to Ti by 0.45 eV on average, mostly on the low side."}, "notes": ["The hole leaves the supercell charged. The DFT code adds 0.47 eV for its periodic images, with the electrons' permittivity of 4.3 to 4.7 that it gives in r²SCAN.", "Counted from the valence band's top, an energy tells as much of that top as of the atom's charge, and a spectrum that is counted from the Fermi level would lie higher.", "The sites of O are numbered as the structure lists them, and a value without a site is the mean over its atoms.", "The energies are the calculation's own, with no measured line to set their scale. In the supercell, the DFT code's search for a lower state of the electrons was off. Satellites, vibrations and surfaces are left out.", "The remaining notes are on the crystal's structure and ground state.", "In a wide-gap oxide of Ti, V, Nb, Ta, Mo or W, the gap in r²SCAN is typically 0 to 15% below the measured edge of absorption, by our tests."], "values": {"binding_energy_from_the_valence_band_top_eV": 526.32, "binding_energy_from_the_valence_band_top_by_site_eV": {"O1": 526.39, "O2": 526.4, "O3": 526.36, "O4": 526.08, "O5": 526.43, "O6": 526.25}, "counted_from": "the valence band's top"}, "structure": {"cell": {"a": 7.621, "b": 5.339, "c": 11.363, "beta": 104.45}, "sites": [["Y", "2e", 0, 0.182, 0.25], ["Y", "2f", 0.5, 0.2374, 0.25], ["Y", "4g", 0.2985, 0.3113, 0.9222], ["W", "4g", 0.221, 0.2469, 0.613], ["O", "4g", 0.0094, 0.1418, 0.8883], ["O", "4g", 0.1346, 0.3482, 0.4525], ["O", "4g", 0.2103, 0.4872, 0.2281], ["O", "4g", 0.2849, 0.037, 0.7712], ["O", "4g", 0.3516, 0.0208, 0.0702], ["O", "4g", 0.437, 0.4627, 0.6036]], "relaxed_in": "r²SCAN", "starting_structure": "a calculated one from the Materials Project"}, "ground_state": {"method": "r²SCAN", "program": "dft", "energy_above_hull_meV_per_atom": 0, "magnetic_order": "none"}, "notes_on_the_results": {"notes": ["The same calculation in plain r²SCAN gives a mean of 527.73 eV. Part of that difference is the core's own, and alike in all of the element's crystals."]}, "run_times": {"this_property": ["HSE06 single point (36 atoms, 18 k-points): 43 s on 16 vCPUs (AMD EPYC).", "r²SCAN DFPT permittivity and Born charges with their ground state (36 atoms, 18 k-points, further k-points of its own for the field's response): 28 s on 16 vCPUs (AMD EPYC).", "pydefect, image-charge correction: 2 s on 4 vCPUs (AMD EPYC).", "HSE06 ΔSCF core-level binding energy from a ground state and a spin-polarised core-hole run, 6 runs (72 atoms, 9 k-points): 21 to 27 min each on 32 vCPUs (AMD EPYC), summing to 2.5 h.", "r²SCAN single point (36 atoms, 18 k-points): 14 s on 4 vCPUs (AMD EPYC).", "r²SCAN ΔSCF core-level binding energy from a ground state and a spin-polarised core-hole run, 6 runs (72 atoms, 9 k-points): 1.7 to 2.2 min each on 16 vCPUs (AMD EPYC), summing to 11 min.", "Together these used 84 vCPU-hours."]}}